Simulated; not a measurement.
{"formula": "Hf2Ir6B", "space_group": "Fm-3m", "property": "electric field gradients and quadrupole couplings", "method": {"name": "r²SCAN", "program": "dft", "known_error": "These runs use's own PAW data, which differ from the ground state's."}, "notes": ["The gradients are for atoms at rest. Vzz is the tensor's principal value of largest size. A coupling is the size of eQVzz/h, for the isotope's tabulated quadrupole moment Q (Stone, IAEA, INDC(NDS)-0833, 2021).", "Spin–orbit coupling is left out, which can move the gradients at and beside Hf and Ir. In our tests it moved some heavy elements' by next to nothing, and Bi's in Bi₂Se₃ by over half."], "structure": {"cell": {"a": 8.047}, "sites": [["Hf", "8c", 0.25, 0.25, 0.25], ["Ir", "24e", 0.2576, 0, 0], ["B", "4a", 0, 0, 0]], "relaxed_in": "r²SCAN", "starting_structure": "a calculated one from the Open Quantum Materials Database"}, "values": {"sites": {"Hf": {"Vzz_1e21_V_per_m2": 0.0}, "Ir": {"Vzz_1e21_V_per_m2": -3.81, "asymmetry": 0.0, "Vzz_axis": "along ⟨100⟩ (towards a neighbouring B)", "isotope": "191Ir", "quadrupole_coupling_size_MHz": 75.2, "highest_NQR_line_MHz": 37.6}, "B": {"Vzz_1e21_V_per_m2": 0.0}}}, "ground_state": {"method": "r²SCAN", "program": "dft", "energy_above_hull_meV_per_atom": 0, "magnetic_order": "none"}, "notes_on_the_results": {"notes": ["Among the atoms of Ir, Vzz lies along 3 different directions.", "By Löwdin's projections in the DFT code, Ir's d orbitals hold 7.93 electrons, and dxy + dx²−y² − (dxz + dyz)/2 − dz² is +0.22, with z along the axis of Vzz. These counts move charge from anions to cations, so they compare only between sites with like neighbours, and to about 0.03 electron. A positive imbalance makes Vzz more positive, but uneven p orbitals, which aren't counted, often outweigh it.", "The gradient at Ir is less sure than the known error says."]}, "run_times": {"this_property": ["r²SCAN single point with electric field gradients (9 atoms, 15×15×15 k-mesh): 23 s on 4 vCPUs (Intel Xeon).", "r²SCAN single point with electric field gradients on a coarser k-mesh as a check (9 atoms, 11×11×11 k-mesh): 28 s on 4 vCPUs (Intel Xeon).", "r²SCAN single point (9 atoms, 9×9×9 k-mesh): 11 s on 4 vCPUs (AMD EPYC).", "Together these used 4.1 vCPU-minutes."]}}